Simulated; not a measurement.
{"formula": "KNa2IrCl6", "space_group": "R3", "property": "band gap", "method": {"name": "HSE06, without phonons or spin–orbit coupling, but for the values that name the coupling", "program": "dft", "known_error": "We have no test on such crystals, and in our tests on nine compounds of Pd, Pt or Ir without moments, none an oxide, fluoride or chloride, HSE06 missed the measured gap by 0.3 eV on average, either way."}, "notes": ["If this gap lies between the filled and the empty d levels of Ir, excitations within that shell can absorb light far below it.", "The change that spin–orbit coupling makes to the gap is from HSE06 made self-consistent with it.", "Coordinates of k are in the reciprocal axes of the conventional cell."], "values": {"band_gap_eV": 3.81, "gap_type": "direct", "valence_top_at": "zone-boundary point k = (0, 0.5, 1)", "conduction_bottom_at": "zone-boundary point k = (0, 0.5, 1)", "least_direct_gap_eV": 3.81, "band_gap_with_spin_orbit_eV": 3.64, "gap_type_with_spin_orbit": "indirect, but nearly direct", "least_direct_gap_with_spin_orbit_eV": 3.65}, "structure": {"cell": {"a": 6.826, "c": 18.482}, "sites": [["K", "3a", 0, 0, 0], ["Na", "3a", 0, 0, 0.1905], ["Na", "3a", 0, 0, 0.7075], ["Ir", "3a", 0, 0, 0.5135], ["Cl", "9b", 0.0481, 0.3771, 0.1076], ["Cl", "9b", 0.0684, 0.6858, 0.2566]], "relaxed_in": "r²SCAN+rVV10", "starting_structure": "a calculated one from the Alexandria database"}, "ground_state": {"method": "r²SCAN+rVV10", "program": "dft", "energy_above_hull_meV_per_atom": 58, "band_gap_eV": 2.57, "band_gap_with_spin_orbit_eV": 2.39, "magnetic_order": "none"}, "run_times": {"this_property": ["HSE06 single point with band energies, 2 runs (10 atoms, bands at 2 k-points): 16 s (16 k-points) and 31 s (50 k-points) on 16 vCPUs (Intel Xeon).", "HSE06+SOC single point with band energies (10 atoms, 16 k-points, bands at 2 k-points): 2.1 min on 16 vCPUs (Intel Xeon).", "Together these used 47 vCPU-minutes."]}}